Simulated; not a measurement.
{"formula": "Co3Ni12Pt", "space_group": "P4/mmm", "property": "Bader charges", "method": {"name": "r²SCAN, with Bader's analysis of the density", "program": "our DFT code", "known_error": "In our tests on over 100 crystals, our DFT code's and VASP's mean charges of an element differed by 0.01 e in the median, and by about 0.3 e at most, in perchlorates, where our DFT code's match a calculation with all the electrons."}, "notes": ["Sites are numbered by element in the order of the structure's list, and are given only where an element's atoms differ by 0.05 e or more.", "A Bader charge is not an oxidation state: in a salt it's usually smaller, and in an alloy it also counts how the atoms share the space.", "Our own script averages the atoms' charges, and gives any maximum of the density on a bond between two like atoms of a non-metal or metalloid to those atoms.", "Electrons between the atoms, as in an electride, count as an atom's unless the density has a maximum there.", "The values leave out spin–orbit coupling.", "The remaining notes are on the crystal's structure and ground state.", "r²SCAN puts the magnetic metals Cr, Fe and Co too low in energy beside many of their compounds, so one that has been made can seem unstable, most of all where that element is among its competing phases.", "r²SCAN can give a metal moments that are too large, or that the real one lacks, and can choose the wrong order."], "values": {"mean_charges_e": {"Co": 0.23, "Ni": 0.0, "Pt": -0.69}, "charges_of_unlike_sites_e": {"Ni1": -0.09, "Ni2": 0.21, "Ni3": -0.07, "Ni4": -0.08, "Ni5": 0.08}, "mean_basin_volumes_Å3": {"Co": 10.4, "Ni": 10.6, "Pt": 16.5}}, "structure": {"cell": {"a": 3.568, "c": 13.775}, "sites": [["Co", "1a", 0, 0, 0], ["Co", "2g", 0, 0, 0.2448], ["Ni", "1c", 0.5, 0.5, 0], ["Ni", "1d", 0.5, 0.5, 0.5], ["Ni", "2h", 0.5, 0.5, 0.2447], ["Ni", "4i", 0, 0.5, 0.1222], ["Ni", "4i", 0, 0.5, 0.3657], ["Pt", "1b", 0, 0, 0.5]], "relaxed_in": "r²SCAN", "starting_structure": "a calculated one from the Alexandria database"}, "ground_state": {"method": "r²SCAN", "program": "our DFT code", "energy_above_hull_meV_per_atom": 22, "magnetic_order": "ferromagnetic"}, "run_times": {"this_property": ["Our DFT code, r²SCAN single point with Bader charges (16 atoms, 1,352 k-points, spin-polarised): 3.3 min on 16 vCPUs (Intel Xeon)."]}}